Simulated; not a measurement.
{"formula": "BiCr3(BO3)4", "space_group": "R32", "property": "electronic permittivity and Born charges", "method": {"name": "HSE06 perturbation theory, with the ions held, on the structure from r²SCAN+U (U = 1 eV on Cr), in its magnetic order", "program": "dft", "known_error": "In our tests of HSE06 on 15 magnetic insulators, beside four in which it gave no value or didn't finish, the electronic permittivity was typically 6% from the measured one, and no crystal's mean error was much over 10%, except in two compounds of Eu, whose values were 20 and 51% too high."}, "notes": ["The indices and the reflectance, at normal incidence, hold well below the gap and above the vibrations, and the polarisability is by Clausius and Mossotti's relation. A single permittivity is a mean over directions, and the single index and the reflectance follow from the mean electronic permittivity. The principal indices are listed lowest first, and the birefringence is their spread.", "Tensors have x along a and y in the plane of a and b, and a Born tensor is that of the atom at its site's listed position, with a row for each direction of the field. An element's sites are numbered in the structure's order.", "The structure's stability wasn't tested in HSE06.", "The values leave out spin–orbit coupling.", "The remaining notes are on the crystal's structure and ground state.", "In our tests on oxides, the gap in r²SCAN with a U missed measured ones by 0.5 eV on average, and was about as often too wide as too narrow.", "With spin–orbit coupling a gap in r²SCAN+U is usually too narrow, so it needn't be nearer the real one than the gap without.", "r²SCAN+U can choose the wrong magnetic order, or give one to a crystal that really has none."], "structure": {"cell": {"a": 9.535, "c": 7.522}, "sites": [["Bi", "3a", 0, 0, 0], ["Cr", "9d", 0.5562, 0, 0], ["B", "3b", 0, 0, 0.5], ["B", "9e", 0.4431, 0, 0.5], ["O", "9e", 0.5879, 0, 0.5], ["O", "9e", 0.8552, 0, 0.5], ["O", "18f", 0.03, 0.218, 0.185]], "relaxed_in": "r²SCAN+U (U = 1 eV on Cr)", "starting_structure": "a calculated one from the Alexandria database"}, "values": {"electronic_permittivity": 4.09, "refractive_index": 2.02, "principal_refractive_indices": [1.959, 2.053, 2.053], "birefringence": 0.094, "reflectance_below_the_gap": 0.114, "electronic_polarisability_Å3_per_formula_unit": 23.9, "electronic_permittivity_tensor": [[4.22, 0, 0], [0, 4.22, 0], [0, 0, 3.84]], "born_charges_e": [{"site": "Bi", "mean": 4.7, "tensor": [[4.63, 0, 0], [0, 4.63, 0], [0, 0, 4.85]]}, {"site": "Cr", "mean": 3.42, "tensor": [[3.29, 0, 0], [0, 3.28, 0.17], [0, 0.04, 3.71]]}, {"site": "B1", "mean": 2.62, "tensor": [[3.53, 0, 0], [0, 3.53, 0], [0, 0, 0.81]]}, {"site": "B2", "mean": 2.45, "tensor": [[2.86, 0, 0], [0, 3.59, 0.17], [0, -0.09, 0.9]]}, {"site": "O1", "mean": -2.0, "tensor": [[-2.86, 0, 0], [0, -1.62, -0.29], [0, -0.32, -1.51]]}, {"site": "O2", "mean": -2.0, "tensor": [[-3.12, 0, 0], [0, -1.35, -0.52], [0, -0.42, -1.55]]}, {"site": "O3", "mean": -2.16, "tensor": [[-2.87, 0.05, -0.3], [0.05, -1.88, -0.83], [-0.14, -0.81, -1.72]]}]}, "ground_state": {"method": "r²SCAN+U", "program": "dft", "energy_above_hull_meV_per_atom": 7, "magnetic_order": "ferromagnetic"}, "run_times": {"this_property": ["HSE06 single point (20 atoms, 3×3×3 k-mesh, spin-polarised): 32 s on 16 vCPUs (Intel Xeon).", "HSE06 DFPT permittivity and Born charges with their ground state (20 atoms, 3×3×3 k-mesh, further k-points of its own for the field's response, spin-polarised): 4.1 min on 32 vCPUs (Intel Xeon).", "Together these used 2.3 vCPU-hours."]}}